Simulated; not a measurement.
{"formula": "AgZnAl2", "space_group": "P4mm", "property": "optical response and colour of a metal", "method": {"name": "r²SCAN", "program": "dft", "known_error": "In our tests on 21 metals, its reflectance near 633 nm missed the measured one by 4 percentage points in the median, but by 19 to 28 in copper, TiN and AuAl₂, and in an earlier test by 38 in VN."}, "notes": ["The spectrum is that of independent particles, without local fields or spin–orbit coupling. The free electrons' damping isn't calculated, but taken as 0.1 eV. The transitions between bands are smeared by 0.1 eV, and their lifetimes, which would smooth peaks and dips, are left out.", "A reflectance is a flat surface's at normal incidence, and the colour is that of its mirror reflection in daylight. They and ε are means over polarisations. The film is free-standing and has that mean ε, and the sunlight is AM1.5G. The sphere is far smaller than the wavelength, and a value for a range is a mean over photon energy. The dip is the lowest clear local minimum from 390 to 750 nm, and its place is only rough.", "r²SCAN puts the filled d bands of Ag too high, so any transitions from them begin too low, in a true metal by some tenths of an eV.", "The lowest plasmon is taken as the first energy at which ε₁ rises through zero with an ε₂ under 2, or under 5 if that zero is sharp. The strongest peak of energy loss can lie far higher. Over 8 eV ε₁ often grazes zero, so the plasmon can be many eV wide, and another zero could have counted. Its energy hasn't been tested against measurement."], "caution": "The crystal's structure or ground state is in some doubt; see the notes after the results.", "values": {"unscreened_plasma_energy_of_free_electrons_eV": 9.24, "least_unscreened_plasma_energy_over_polarisations_eV": 8.15, "polarisation_of_plasmon_and_onset": "across c", "lowest_plasmon_eV": 13.44, "interband_onset_eV": null, "reflectance_percent": {"450 nm": 80, "550 nm": 79, "633 nm": 75, "650 nm": 75}, "permittivity_at_633_nm": {"ε1": -23, "ε2": 30}, "dip_in_reflectance": {"wavelength_nm": 630, "reflectance_percent": 75}, "interband_ε2": {"0.5 eV": 138, "0.75 eV": 57, "1 eV": 24, "1.25 eV": 15, "1.5 eV": 20, "2 eV": 28, "3 eV": 13, "5 eV": 2.1}, "plasmonic_quality_−ε1/ε2_at_633_nm": 0.78, "colour_CIELAB": {"L*": 91, "a*": -2, "b*": -2, "C*": 2}, "sunlight_absorbed_by_an_opaque_piece_percent": 17, "daylight_through_a_10_nm_film_percent": 12, "width_of_hyperbolic_range_eV": 0.0, "absorption_of_a_small_sphere_in_water_um2_per_um3": {"400 to 700 nm": 6.3, "700 to 1350 nm": 1.9}, "mean_interband_ε2_from_800_to_2500_nm": 41}, "structure": {"cell": {"a": 2.815, "c": 8.007}, "sites": [["Ag", "1a", 0, 0, 0], ["Zn", "1b", 0.5, 0.5, 0.2516], ["Al", "1a", 0, 0, 0.4918], ["Al", "1b", 0.5, 0.5, 0.7476]], "relaxed_in": "r²SCAN", "starting_structure": "a calculated one from the Alexandria database"}, "ground_state": {"method": "r²SCAN", "program": "dft", "energy_above_hull_meV_per_atom": 45, "magnetic_order": "none"}, "notes_on_the_results": {"notes": ["The free electrons' plasma energy is 9.24 eV (9.7 across c and 8.1 along c). The plasmon is given for light polarised across c, where the crystal conducts best. With the transitions between bands, the lowest plasmon lies at 13.44 eV, where that polarisation's ε₁ rises through zero and ε₂, with the free electrons' part, is 0.82.", "Up to 8 eV, the mean ε₂ of the transitions between bands has a local peak of 29 at 1.7 eV. For light polarised across c, the ε₂ of the transitions between bands is already over 1 at 0.3 eV, the lowest energy that is looked at, so no onset is given. A clear window, in which it stays under 1 just above the plasmon, is looked for only where the plasmon lies under 5 eV.", "At 633 nm, depending on the polarisation, it reflects 78% across c and 69% along c, a contrast of 10 points by the unrounded values.", "The absorption of a small sphere of it in water has no strong, clear peak between 0.5 and 5 eV, but rises to 106 μm² per μm³ by 5 eV. The sphere's plasmon needs ε₁ near −3.5 and a small ε₂.", "The remaining notes are on the crystal's structure and ground state.", "Another structure of this formula, one from Alexandria in space group R-3m, lies 15 meV per atom below the crystal."]}, "run_times": {"this_property": ["r²SCAN single point with independent-particle optics (4 atoms, 968 k-points, 484-point k-mesh for the optics, 40 bands, k·p interpolation between the k-points): 51 s on 4 vCPUs (Intel Xeon)."]}}